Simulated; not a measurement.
{"formula": "Mn2Au6Ga", "space_group": "P4_2/mnm", "property": "Mössbauer parameters", "of": {"nucleus": "197Au"}, "method": {"name": "r²SCAN", "program": "dft", "known_error": "Those of linear gold(I) were 11 to 38% too small, and those of square-planar gold(III) up to 1.9 mm/s off, most of all where the measured one is near zero. These runs use the DFT code's usual PAW data, as the ground state did."}, "notes": ["The hyperfine field rests on the calculated magnetic order, leaves out its orbital and dipolar parts, which can be as large, and isn't given as a value. It has hardly been tested at this nucleus, and may be several times off.", "Spin–orbit coupling is left out, which can move the gradients at and beside Au. In our tests it moved some heavy elements' by next to nothing, and Bi's in Bi₂Se₃ by over half.", "The gradients are those of the magnetic state, whose order, uneven filling of the orbitals or slight distortion can give a site a gradient or an asymmetry that the structure's symmetry forbids.", "The remaining notes are on the crystal's structure and ground state.", "r²SCAN can give a metal moments that are too large, or that the real one lacks, and can choose the wrong order."], "caution": "Some of these results are doubtful; see the notes after them.", "structure": {"cell": {"a": 8.452, "c": 4.22}, "sites": [["Mn", "4f", 0.3065, 0.3065, 0], ["Au", "4g", 0.3639, 0.6361, 0], ["Au", "8i", 0.0218, 0.6745, 0], ["Ga", "2a", 0, 0, 0]], "relaxed_in": "r²SCAN", "starting_structure": "a calculated one from the Alexandria database"}, "values": {"sites": {"Au1": {"isomer_shift_mm_per_s": null, "quadrupole_splitting_mm_per_s": -0.17, "Vzz_1e21_V_per_m2": -1.49, "asymmetry": 0.72, "Vzz_axis": "at right angles to c", "contact_hyperfine_field_T": null}, "Au2": {"isomer_shift_mm_per_s": null, "quadrupole_splitting_mm_per_s": 0.49, "Vzz_1e21_V_per_m2": 4.56, "asymmetry": 0.23, "Vzz_axis": "at right angles to c", "contact_hyperfine_field_T": null}}}, "ground_state": {"method": "r²SCAN", "program": "dft", "energy_above_hull_meV_per_atom": 31, "magnetic_order": "ferromagnetic", "kind_of_order_is_decided_in_this_method": false}, "notes_on_the_results": {"notes": ["The parameters are for atoms at rest. Velocities are for the γ ray of 77.3 keV. The splitting has the sign of eQVzz, for the ground level's tabulated quadrupole moment Q of +547 mb (Stone, IAEA, INDC(NDS)-0833, 2021). A site's number counts its element's sites in the structure's order.", "At Au1 the isomer shift comes out as +1.52 mm/s.", "At Au1, a coarser mesh of k-points changes the quadrupole splitting by 0.03 mm/s.", "At Au1 the calculation gives a contact hyperfine field of −117.4 T, counted as positive along the crystal's net spin moment.", "At Au2 the isomer shift comes out as +1.41 mm/s.", "At Au2 the calculation gives a contact hyperfine field of −129.4 T, counted as positive along the crystal's net spin moment.", "By Löwdin's projections in the DFT code, Au1's d orbitals hold 9.69 electrons, and dxy + dx²−y² − (dxz + dyz)/2 − dz² is −0.03, with z along the axis of Vzz; Au2's d orbitals hold 9.72 electrons, and dxy + dx²−y² − (dxz + dyz)/2 − dz² is +0.01, with z along the axis of Vzz. These counts move charge from anions to cations, so they compare only between sites with like neighbours, and to about 0.03 electron. A positive imbalance makes Vzz more positive, but uneven p orbitals, which aren't counted, often outweigh it.", "The isomer shift is against a source in Pt, from the density at the nucleus by a straight line that is fitted to the measured shifts of 12 sites. It misses those by nearly a fifth of their range, so the shift isn't given as a value.", "The remaining notes are on the crystal's structure and ground state.", "The magnetic order is undecided, since the lowest states are too close to rank with confidence."]}, "run_times": {"this_property": ["r²SCAN single point with electric field gradients (18 atoms, 648 k-points, spin-polarised): 67 s on 16 vCPUs (Intel Xeon).", "r²SCAN single point with electric field gradients on a coarser k-mesh as a check (18 atoms, 300 k-points, spin-polarised): 95 s on 4 vCPUs (Intel Xeon).", "r²SCAN single point (18 atoms, 288 k-points, spin-polarised): 35 s on 16 vCPUs (AMD EPYC).", "Together these used 34 vCPU-minutes."]}}